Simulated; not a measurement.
{"formula": "CsLuNiO3", "space_group": "Cmcm", "property": "refractive index and optical absorption", "method": {"name": "r²SCAN+U by independent particles, moved to HSE06's gap, without excitons, local fields, phonons or spin–orbit coupling", "program": "dft", "known_error": "We have no test on magnets, and in our tests on 54 other crystals with direct gaps over 1.2 eV, it missed the refractive index measured below the gap by 3% on average."}, "notes": ["In a magnet one shift for all transitions is crude, and those within an ion's own shell, which colour many such crystals, are missing.", "r²SCAN puts lutetium's filled 4f level too high, so it may form the valence top here or mix into it, where a real crystal's doesn't.", "The onsets share the error of HSE06's gap. In our tests on 44 magnetic insulators of 3d metals, HSE06 missed the measured gap, mostly an edge of absorption, by 0.7 eV on average, and was usually too wide.", "The remaining notes are on the crystal's structure and ground state.", "In our tests on oxides of divalent Mn or Ni, the gap in r²SCAN with a U was mostly too narrow, by up to 1.8 eV.", "r²SCAN+U can choose the wrong magnetic order, or give one to a crystal that really has none."], "structure": {"cell": {"a": 3.46, "b": 13.51, "c": 8.969}, "sites": [["Cs", "4c", 0, 0.2847, 0.25], ["Lu", "4a", 0, 0, 0], ["Ni", "4c", 0, 0.5619, 0.25], ["O", "4c", 0, 0.9812, 0.25], ["O", "8f", 0, 0.3983, 0.5445]], "relaxed_in": "r²SCAN+U (U = 2.4 eV on Ni)", "starting_structure": "a calculated one from the Open Quantum Materials Database"}, "values": {"refractive_index_at_long_wavelengths": 1.87, "electronic_permittivity": 3.51, "refractive_index_at_589_nm": 1.91, "refractive_index_at_589_nm_by_polarisation": {"along a": 1.93, "along b": 1.85, "along c": 1.96}, "birefringence_at_long_wavelengths": 0.094, "birefringence_at_589_nm": 0.11, "abbe_number": 29, "onset_of_direct_absorption_at_1_per_μm_eV": 3.64, "onset_above_band_gap_eV": 0.15, "onset_of_direct_absorption_at_10_per_μm_eV": 5.1, "direct_absorption_at_589_nm_per_μm": 0, "efficiency_of_an_ideal_solar_cell_0.5_μm_thick_by_direct_absorption_percent": 0.7}, "ground_state": {"method": "r²SCAN+U", "program": "dft", "energy_above_hull_meV_per_atom": 78, "magnetic_order": "antiferromagnetic"}, "notes_on_the_results": {"notes": ["Every transition is moved up by 1.17 eV, which makes the least direct gap 3.61 eV, as in HSE06. The band gap in HSE06 is 3.49 eV, and without phonons nothing is absorbed between the two.", "The transition across r²SCAN+U's least direct gap is weak: its Kane energy 2|p|²/m is 0.03 eV, as a mean over polarisations (0.00 along a, 0.00 along b and 0.09 along c). The first transition at that point whose mean Kane energy is 1 eV or more lies 2.80 eV higher.", "Some polarisation reaches 1 per μm at 3.61 eV, and at 3.93 eV all of them do, a spread of 0.33 eV. By axis, it is first reached at 3.88 eV along a, 3.90 eV along b and 3.61 eV along c.", "Up to 11 eV, the mean ε₂, smoothed by 0.1 eV, has peaks of 0.67 at 4.5 eV, 2.5 at 6.5 eV and 3.6 at 9.1 eV."]}, "run_times": {"this_property": ["HSE06 single point with band energies (24 atoms, 20 k-points, bands at 7 k-points, spin-polarised): 80 s on 16 vCPUs (Intel Xeon).", "r²SCAN+U single point with independent-particle optics (24 atoms, 120 k-points, 60-point k-mesh for the optics, 264 bands, k·p interpolation between the k-points, spin-polarised): 2.3 min on 16 vCPUs (Intel Xeon).", "r²SCAN+U single point with independent-particle optics (24 atoms, 120 k-points, 1 k-point for the optics, 77 empty bands, spin-polarised): 62 s on 16 vCPUs (Intel Xeon).", "Together these used 74 vCPU-minutes."]}}